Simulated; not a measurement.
{"formula": "BaCu(CO3)F2", "space_group": "P6_3/m", "property": "band gap and magnetic moments under pressure", "method": {"name": "r²SCAN, from cells of slightly less and more volume with the shape and atoms relaxed, at 0 K", "program": "dft", "known_error": "In our tests of r²SCAN on nine mostly stiff crystals without moments, the gap's dE/d ln V was on average 1.0 eV from the measured one and its dE/dP 7 meV per GPa, though a soft crystal's error per GPa can be many times that, and those tests say nothing of a magnet's slopes."}, "notes": ["The remaining notes are on the crystal's structure and ground state.", "r²SCAN can choose the wrong magnetic order, or give one to a crystal that really has none."], "caution": "Some of these results are doubtful; see the notes after them.", "values": {"gap_slope_with_pressure_meV_per_GPa": -1.1, "gap_slope_with_log_volume_eV": 0.08, "least_direct_gap_slope_with_log_volume_eV": -0.11, "log_moment_slope_with_log_volume": 0.0, "hydrostatic_bulk_modulus_GPa": 71.1}, "structure": {"cell": {"a": 4.913, "c": 9.475}, "sites": [["Ba", "2b", 0, 0, 0], ["Cu", "2c", "1/3", "2/3", 0.25], ["C", "2d", "2/3", "1/3", 0.25], ["O", "6h", 0.3805, 0.1075, 0.25], ["F", "4f", "1/3", "2/3", 0.0502]], "relaxed_in": "r²SCAN", "starting_structure": "a calculated one from the Open Quantum Materials Database"}, "ground_state": {"method": "r²SCAN", "program": "dft", "energy_above_hull_meV_per_atom": 8, "band_gap_eV": 1.26, "magnetic_order": "ferromagnetic", "kind_of_order_is_decided_in_this_method": false}, "notes_on_the_results": {"notes": ["With 2% less and more volume (steps of 0.02 in ln V), and the shape and atoms relaxed, in the same magnetic order, the pressure changes by +1.50 and −1.34 GPa, which is a bulk modulus of 71.1 GPa. Each 1% of volume changes a by 0.25% and c by 0.50%.", "The r²SCAN gap changes by −2 meV when squeezed and by +1 meV when stretched, so dE/d ln V is 0.08 eV and dE/dP is −1.1 meV per GPa.", "The least direct gap changes by +2 meV when squeezed and by −3 meV when stretched, so its dE/d ln V is −0.11 eV and its dE/dP is 1.5 meV per GPa.", "The integral of the spin density's size, which is 0.14 μB per atom, changes by 0.00% when squeezed and by +0.01% when stretched, so d ln m/d ln V is 0.00. The net moment doesn't change.", "A slope of under 1 eV in the volume is within the method's error, so even its sign is unsure.", "The remaining notes are on the crystal's structure and ground state.", "The crystal lies 8 meV per atom above another structure of this formula, a measured one (COD 1000394) in space group Pbcm.", "The magnetic order is undecided, since the lowest states are too close to rank with confidence.", "Without a U, the gap in r²SCAN of a compound with moments on an open d shell can be several times too narrow."]}, "run_times": {"this_property": ["r²SCAN relaxation in a fixed cell, 5 runs (16 atoms, 256 k-points, spin-polarised): from 12 s (1 step) to 25 s (5 steps) on 16 vCPUs (AMD EPYC), summing to 88 s.", "r²SCAN single point with band energies, 3 runs (16 atoms, 256 k-points, bands at 30 k-points, spin-polarised): 13 to 14 s each on 16 vCPUs (AMD EPYC), summing to 41 s.", "Together these used 34 vCPU-minutes."]}}